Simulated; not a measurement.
{"formula": "C9H7AgN2", "space_group": "P2_1", "property": "point defect", "of": {"defect": "C vacancy", "site": ["C", "2a", 0.4255, 0.6172, 0.9852]}, "method": {"name": "HSE06 supercell at one k-point, with the atoms held where r²SCAN+rVV10 left them after a search in PBEsol, and corrected for its size", "program": "VASP 6.6.1, with our DFT code for the band gap and the permittivities, and pydefect 0.10.1 for the correction"}, "notes": ["Only the nearest neighbours are listed, so longer bonds may be left out.", "The remaining notes are on the crystal's structure and ground state.", "The gap in r²SCAN+rVV10 is typically 20 to 30% too narrow, by our tests."], "caution": "Some of these results are doubtful; see the notes after them.", "values": {"host_band_gap_eV": 3.77, "stable_charges": [0], "transition_levels": []}, "structure": {"cell": {"a": 9.782, "b": 6.649, "c": 12.36, "beta": 102.23}, "sites": [["Ag", "2a", 0.0096, -0.0092, 0.3781], ["Ag", "2a", 0.0511, 0.0185, 0.8836], ["C", "2a", 0.013, 0.0152, 0.1258], ["C", "2a", 0.0429, 0.0083, 0.6285], ["C", "2a", 0.1378, 0.543, 0.9105], ["C", "2a", 0.1615, 0.4717, 0.3329], ["C", "2a", 0.1748, 0.4457, 0.445], ["C", "2a", 0.1925, 0.0442, 0.6396], ["C", "2a", 0.2141, 0.6477, 0.8444], ["C", "2a", 0.2097, 0.4721, 0.0135], ["C", "2a", 0.2205, 0.9902, 0.2301], ["C", "2a", 0.2327, 0.9841, 0.1214], ["C", "2a", 0.2621, 0.1852, 0.7159], ["C", "2a", 0.2685, 0.942, 0.5725], ["C", "2a", 0.3563, 0.6834, 0.8811], ["C", "2a", 0.3511, 0.5107, 0.0507], ["C", "2a", 0.4024, 0.2287, 0.7219], ["C", "2a", 0.409, 0.9852, 0.5789], ["C", "2a", 0.4255, 0.6172, 0.9852], ["C", "2a", 0.476, 0.1305, 0.6526], ["N", "2a", 0.0244, 0.5118, 0.2871], ["N", "2a", 0.0454, 0.4695, 0.4689], ["N", "2a", 0.082, 0.01, 0.2323], ["N", "2a", 0.1019, 0.0004, 0.056], ["H", "2a", 0.1612, 0.7026, 0.7637], ["H", "2a", 0.155, 0.3825, 0.0642], ["H", "2a", 0.2049, 0.2647, 0.7689], ["H", "2a", 0.2177, 0.8254, 0.5166], ["H", "2a", 0.2384, 0.4582, 0.2825], ["H", "2a", 0.2657, 0.4117, 0.5086], ["H", "2a", 0.3, 0.9835, 0.3053], ["H", "2a", 0.3243, 0.9696, 0.0865], ["H", "2a", 0.4117, 0.7657, 0.8279], ["H", "2a", 0.4036, 0.4568, 0.1315], ["H", "2a", 0.4538, 0.3408, 0.7803], ["H", "2a", 0.4148, 0.6656, 0.343], ["H", "2a", 0.4667, 0.904, 0.5267], ["H", "2a", 0.4642, 0.1489, -0.0152]], "relaxed_in": "r²SCAN+rVV10", "starting_structure": "a measured one from the Crystallography Open Database"}, "ground_state": {"method": "r²SCAN+rVV10", "program": "our DFT code", "energy_above_hull_meV_per_atom": 214, "magnetic_order": "none"}, "notes_on_the_results": {"notes": ["Charges from +2 to −2 were calculated, in a supercell of 152 atoms whose images lie 11.8 Å apart. There, at one mean-value k-point, away from Γ, VASP relaxed ten defect structures with PBEsol, and then, with r²SCAN+rVV10, the best at each charge that the defect held. A relaxation stops, often at its first step in the second functional, once it is predicted to gain under 4 meV more in the first or 8 meV in the second, and that gain is counted. One that runs out of steps may have up to 50 meV left. The size correction (after Kumagai and Oba) uses a static permittivity of 3.1 to 3.8 by axis. Of three sites it is on the one that is lowest at a charge of 0, by 1.59 and 2.23 eV in PBEsol. Its other charges were started only there, and on another site its levels may differ. Of the 18 sites that C has, only three were calculated.", "VASP then ran HSE06 on two of the defect's structures and on the perfect cell, with the atoms held. Those are the states that were stable in r²SCAN or might become so, and the hybrid hasn't tested any other charge. The valence-band top is the perfect cell's highest level, moved by r²SCAN's step from its k-point to the true top, and the gap of 3.8 eV is HSE06's by our DFT code.", "The defect is neutral at every Fermi level, with no level found in the gap. No positive state was found to be stable in the gap. No negative state was found to be stable in the gap (though the crossing (0/−2) lies only 0.33 eV inside the conduction band).", "Counting from the valence-band top, the study from r²SCAN+rVV10's energies, in the same gap, has no level in the gap.", "At a charge of 0, one H atom nearby moves 1.5 Å, and then has 1 C at 1.10 Å, while one other H atom moves 1.5 Å, and 3 atoms have between them formed 1 C–H bond of 1.10 Å and 1 C–C bond of 1.50 Å.", "HSE06 often makes so wide a gap too narrow, by a few tenths of an eV or, in the widest, by over 2 eV, so levels may lie further from one edge or both than is given, and one just inside the true gap may be missed.", "The remaining notes are on the crystal's structure and ground state.", "Its volume ends 9% smaller than in the measured structure from which it began. The calculation leaves out thermal and zero-point expansion."], "on_the_method": {"known_error": "This sort of defect wasn't checked systematically, but donors' levels deeper than 0.1 eV were 0.3 eV from measured ones on average, and anion vacancies' 0.5 eV."}}, "run_times": {"this_property": ["Our DFT code, r²SCAN single point, 2 runs (76 atoms): 14 s (18 k-points) and 25 s (48 k-points) on 16 vCPUs (AMD EPYC).", "Our DFT code, r²SCAN single point with band energies, 4 runs (76 atoms): from 16 s (30 k-points, bands at 4 k-points) to 39 s (18 k-points, bands at 38 k-points) on 16 vCPUs (AMD EPYC), summing to 1.9 min.", "Our DFT code, HSE06 single point with band energies (76 atoms, 8 k-points, bands at 2 k-points): 4.2 min on 32 vCPUs (AMD EPYC).", "Our DFT code, r²SCAN DFPT Γ-point phonons, permittivity and Born charges with their ground state (76 atoms, 18 k-points, further k-points of its own for the field's response): 7.0 min on 16 vCPUs (AMD EPYC).", "pydefect, finite-size charge corrections, 10 runs: 2 to 4 s each on 4 vCPUs (AMD EPYC), summing to 28 s.", "Its runs, timed or not, include those on the perfect crystal, and the semilocal search for the defect's structures."]}}